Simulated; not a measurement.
{"formula": "Sr2CaWO6", "space_group": "P2_1/c", "property": "lattice thermal conductivity", "of": {"temperature_K": 300}, "method": {"name": "the phonons' Boltzmann equation with three-phonon, four-phonon and isotope scattering, and wave-like tunnelling between branches, on forces from r²SCAN", "program": "The DFT code, phono3py 4.13 and FourPhonon 1.3, with our own scripts for the force constants", "known_error": "In our test of r²SCAN near 300 K on 44 crystals that are bonded in three dimensions, it lay typically 13% above single crystals' measured values and 50% above polycrystals', and one in ten was off by a factor of 2."}, "notes": ["The conductivity is a mean over directions, for the perfect lattice as it is at 0 K, whether or not that survives to this temperature.", "The force constants were fitted to the forces in 70 randomly displaced supercells, with Born charges found by perturbation theory with r²SCAN.", "The strongest bonds set the cubic forces' share, which says little of a loosely held atom.", "The carriers' medians are weighted by the heat that each mode carries, and that of the free path needn't be the product of the other two. These medians follow whichever modes still carry the heat, so more scattering can raise them.", "Branches are counted from the lowest at each wavevector.", "The phonons' mesh has 315 wavevectors, and a listed mode's share of the heat is that of all its equivalent wavevectors together. The modes nearest Γ also stand for the longer waves that the mesh misses, so their shares, and those of the lowest frequencies, depend on the mesh.", "Tunnelling between branches is in the conductivity, and is left out of the shares of the heat and of the medians.", "The grains' walls are taken to scatter every phonon. The values by axis within one grain have the bulk crystal's tunnelling.", "Wavevectors q are in the reciprocal axes of the conventional cell.", "The values leave out spin–orbit coupling.", "The remaining notes are on the crystal's structure and ground state.", "In a wide-gap oxide of Ti, V, Nb, Ta, Mo or W, the gap in r²SCAN is typically 0 to 15% below the measured edge of absorption, by our tests."], "values": {"conductivity_W_per_m_K": 2.7, "conductivity_by_axis_W_per_m_K": {"a": 2.6, "b": 2.5, "c": 2.7}, "principal_conductivities_W_per_m_K": [2.5, 2.6, 2.9], "isotopically_pure_conductivity_W_per_m_K": 2.7, "conductivity_in_100_nm_grains_W_per_m_K": 2.1, "conductivity_by_axis_within_one_100_nm_grain_W_per_m_K": {"a": 2.0, "b": 1.9, "c": 2.1}, "frequency_below_which_heat_is_carried_in_100_nm_grains_cm-1": {"50%": 65, "90%": 246}, "percent_of_heat_by_the_lowest_three_branches_in_100_nm_grains": 67, "lattice_thermal_diffusivity_mm2_per_s": 1.1, "isochoric_heat_capacity_MJ_per_m3_K": 2.4, "heat_carriers": {"median_free_path_nm": 28, "median_speed_km_per_s": 2.9, "median_lifetime_ps": 8.0, "percent_of_heat_capacity_that_carries_half_the_heat": 0.47}, "frequency_below_which_heat_is_carried_cm-1": {"50%": 56, "90%": 150}, "percent_of_heat_by_frequency_cm-1": {"0 to 50": 45, "50 to 100": 37, "100 to 150": 8, "150 to 200": 2, "200 to 250": 1, "250 to 300": 2, "300 to 350": 1, "over 350": 4}, "percent_of_heat_by_branch": {"1": 22, "2": 23, "3": 29, "4": 3, "5": 2, "6": 1, "7 to 60": 19}, "modes_that_carry_the_most_heat": [{"branch": 3, "at": "q = (1/9, 0, −1/45)", "equivalent_wavevectors": 2, "frequency_cm-1": 44, "speed_km_per_s": 5.9, "lifetime_ps": 19, "percent_of_heat": 4.6}, {"branch": 3, "at": "q = (1/9, 1/7, −1/45)", "equivalent_wavevectors": 4, "frequency_cm-1": 62, "speed_km_per_s": 5.1, "lifetime_ps": 10, "percent_of_heat": 3.6}, {"branch": 3, "at": "q = (0, 0, 1/5)", "equivalent_wavevectors": 2, "frequency_cm-1": 49, "speed_km_per_s": 5.7, "lifetime_ps": 14, "percent_of_heat": 3.5}, {"branch": 3, "at": "q = (1/9, 0, −2/9)", "equivalent_wavevectors": 2, "frequency_cm-1": 45, "speed_km_per_s": 5.5, "lifetime_ps": 15, "percent_of_heat": 3.4}, {"branch": 3, "at": "q = (0, 1/7, 1/5)", "equivalent_wavevectors": 4, "frequency_cm-1": 66, "speed_km_per_s": 5.3, "lifetime_ps": 9.2, "percent_of_heat": 3.4}, {"branch": 3, "at": "q = (1/9, 1/7, −2/9)", "equivalent_wavevectors": 4, "frequency_cm-1": 66, "speed_km_per_s": 5.1, "lifetime_ps": 7.7, "percent_of_heat": 2.7}, {"branch": 3, "at": "q = (0, 1/7, 0)", "equivalent_wavevectors": 2, "frequency_cm-1": 45, "speed_km_per_s": 5.1, "lifetime_ps": 12, "percent_of_heat": 2.6}, {"branch": 1, "at": "q = (0, 1/7, 0)", "equivalent_wavevectors": 2, "frequency_cm-1": 26, "speed_km_per_s": 3.1, "lifetime_ps": 26, "percent_of_heat": 2.2}], "heat_capacity_weighted_anharmonic_linewidth_percent_of_frequency": 3.4, "cubic_forces_at_classical_thermal_displacements_percent_of_harmonic": 16, "four_phonon_percent_of_heat_carrying_phonons_scattering": 12, "tunnelling_percent_of_conductivity": 15}, "structure": {"cell": {"a": 5.759, "b": 5.876, "c": 10.026, "beta": 125.22}, "sites": [["Sr", "4e", 0.2391, 0.0426, 0.7485], ["Ca", "2a", 0, 0, 0], ["W", "2d", 0.5, 0, 0.5], ["O", "4e", 0.1918, 0.1874, 0.4602], ["O", "4e", 0.2691, 0.7325, 0.4524], ["O", "4e", 0.3557, 0.0271, 0.2733]], "relaxed_in": "r²SCAN", "starting_structure": "a measured one from the Crystallography Open Database"}, "ground_state": {"method": "r²SCAN", "program": "dft", "energy_above_hull_meV_per_atom": 0, "magnetic_order": "none"}, "notes_on_the_results": {"notes": ["The direction of the lowest principal value lies along b.", "The conductivity would be 12% higher without four-phonon scattering, and unchanged in the relaxation-time approximation.", "Our own correction for the longest sound waves, which phono3py's mesh samples poorly, gives 16% of the conductivity.", "Tunnelling isn't calculated again for the mean values without four-phonon scattering, with one isotope of each element and in grains, but is held at 0.41 W/(m K).", "By the fitted force constants, the lowest optical mode at Γ is 80 cm⁻¹, with 42% of its kinetic energy on W, 41% on Sr and 15% on O; and the lowest mode of the waves that double the cell, at q = (0, 0, 1/2), is 59 cm⁻¹, moving the atoms mostly along a, with 37% of its kinetic energy on Sr, 36% on W and 20% on O.", "A separate calculation of its harmonic spectrum, by frozen waves, found no imaginary mode at its own wavevectors."]}, "run_times": {"this_property": ["Drawing of randomly displaced supercells: 2 s on 4 vCPUs (Intel Xeon).", "r²SCAN single point, 74 runs: from 8 s (60 atoms, 6 k-points) to 30 s (100 atoms, 9 k-points) on 16 vCPUs, summing to 20 min.", "r²SCAN DFPT permittivity and Born charges with their ground state (20 atoms, 36 k-points, further k-points of its own for the field's response): 23 s on 16 vCPUs (AMD EPYC).", "phono3py and FourPhonon, phonon Boltzmann transport with three-phonon scattering and randomly sampled four-phonon processes, after a fit of force constants to given forces (20 atoms, 315 three-phonon q-points): 6.0 min on 16 vCPUs (AMD EPYC).", "Together these used 7.2 vCPU-hours."]}}